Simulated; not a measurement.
{"formula": "Y4AgTe2Se", "space_group": "P2/m", "property": "Bader charges", "method": {"name": "r²SCAN+rVV10, with Bader's analysis of the density", "program": "our DFT code", "known_error": "In our tests on over 100 crystals, our DFT code's and VASP's mean charges of an element differed by 0.01 e in the median, and by about 0.3 e at most, in perchlorates, where our DFT code's match a calculation with all the electrons."}, "notes": ["Sites are numbered by element in the order of the structure's list, and are given only where an element's atoms differ by 0.05 e or more.", "A Bader charge is not an oxidation state: in a salt it's usually smaller, and in an alloy it also counts how the atoms share the space.", "Our own script averages the atoms' charges, and gives any maximum of the density on a bond between two like atoms of a non-metal or metalloid to those atoms.", "Electrons between the atoms, as in an electride, count as an atom's unless the density has a maximum there.", "The values leave out spin–orbit coupling."], "values": {"mean_charges_e": {"Ag": -2.05, "Y": 1.67, "Te": -1.51, "Se": -1.63}, "charges_of_unlike_sites_e": {"Te1": -1.53, "Te2": -1.48}, "mean_basin_volumes_Å3": {"Ag": 35.9, "Y": 16.9, "Te": 40.0, "Se": 32.6}}, "structure": {"cell": {"a": 7.396, "b": 4.134, "c": 7.448, "beta": 108.38}, "sites": [["Ag", "1a", 0, 0, 0], ["Y", "2m", 0.2275, 0, 0.7421], ["Y", "2n", 0.2276, 0.5, 0.2406], ["Te", "1e", 0.5, 0.5, 0], ["Te", "1g", 0.5, 0, 0.5], ["Se", "1f", 0, 0.5, 0.5]], "relaxed_in": "r²SCAN+rVV10", "starting_structure": "a calculated one from the Alexandria database"}, "ground_state": {"method": "r²SCAN+rVV10", "program": "our DFT code", "energy_above_hull_meV_per_atom": 47, "magnetic_order": "none"}, "run_times": {"this_property": ["Our DFT code, r²SCAN+rVV10 single point with Bader charges (8 atoms, 384 k-points): 10 s on 16 vCPUs (AMD EPYC)."]}}